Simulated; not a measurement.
{"formula": "Pd2P2O7", "space_group": "C2/m", "property": "spin–orbit splittings at the band edges", "method": {"name": "r²SCAN with spin–orbit coupling", "program": "dft", "known_error": "In our tests on 11 semiconductors with no atom heavier than tellurium, r²SCAN's split-off energies were typically 5% under the measured ones (in Carrier and Wei, arXiv:cond-mat/0403409), while its gaps are usually too narrow, and its spin splittings have had only one test against measurement (Sakano et al., arXiv:1205.3005)."}, "notes": ["The bands, and so the gap, were made self-consistent with spin–orbit coupling, with no atom moved.", "The crystal has an inversion, which with time reversal keeps every level twofold, so no band's spins are split.", "Coordinates of k are in the reciprocal axes of the conventional cell."], "caution": "The crystal's structure or ground state is in some doubt; see the notes after the results.", "structure": {"cell": {"a": 7.978, "b": 8.468, "c": 4.498, "beta": 113.31}, "sites": [["Pd", "4g", 0, 0.3137, 0], ["P", "4i", 0.1746, 0, 0.4175], ["O", "2c", 0, 0, 0.5], ["O", "4i", 0.342, 0, 0.7476], ["O", "8j", 0.1802, 0.1491, 0.2387]], "relaxed_in": "r²SCAN", "starting_structure": "a calculated one from the Open Quantum Materials Database"}, "values": {"r²SCAN_gap_without_the_coupling_eV": 1.04, "r²SCAN_gap_with_the_coupling_eV": 1.04, "valence_top_at": "near k = (0.74, 0.01, −0.37)", "conduction_bottom_at": "zone-boundary point k = (1, 0, −0.5)", "valence_spin_splitting_meV": 0, "valence_spin_splitting_coefficient_α_eV_Å": 0, "conduction_spin_splitting_meV": 0, "conduction_spin_splitting_coefficient_α_eV_Å": 0}, "ground_state": {"method": "r²SCAN", "program": "dft", "energy_above_hull_meV_per_atom": 46, "magnetic_order": "none"}, "notes_on_the_results": {"notes": ["Without the coupling, neither edge is a threefold level that lies clear of the other bands, so no split-off energy is given.", "The remaining notes are on the crystal's structure and ground state.", "The crystal's relaxation began in space group C2 with 11 atoms in the primitive cell, and ended within 0.03 Å of the higher symmetry of space group C2/m.", "The crystal lies 46 meV per atom above another structure of this formula, one from the Materials Project in space group C2/c.", "In our tests on compounds of Rh, Ir, Pd, Pt or Au with oxygen or a halogen, so narrow a gap in r²SCAN was typically 45 to 65% narrower than HSE06's, which may itself be too wide."]}, "run_times": {"this_property": ["r²SCAN+SOC single point with band energies (11 atoms, 75 k-points, with a search for the band edges over many further k-points): 19 s on 16 vCPUs (Intel Xeon)."]}}